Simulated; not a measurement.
{"material": "amorphous As₁₃Te₆₃Se₂₄", "nominal_atomic_percent": {"As": 13.0, "Se": 24.0, "Te": 63.0}, "how_its_cells_were_made": "A learned potential (a NEP) cooled 6 melts of about 100 atoms (starting temperature 1200 K) at 0.7 K/ps, under 0.3 GPa, and another, PET-MAD, annealed them. VASP, in r²SCAN+rVV10 without spin, then relaxed each glass's atoms and volume at 0 K. The melts were cooled under a load, which was chosen to bring six trial glasses near their measured densities. So fast a quench leaves more disorder than a real glass has, and the composition may really crystallise or unmix.", "cell": "Number 1 of 6. One cell's values scatter about the glass's.", "atoms_in_the_cell": {"As": 14, "Se": 25, "Te": 66}, "structure": {"method": "A learned potential's quench, last relaxed in r²SCAN+rVV10 by our DFT code.", "cubic_cell_side_angstrom": 15.335, "positions_angstrom": {"As": [[6.25, 10.94, 6.79], [1.57, 1.35, 3.26], [7.66, 7.32, 14.6], [5.1, 3.01, 0.19], [3.91, 8.53, 7.88], [10.74, 5.38, 0.59], [0.16, 5.64, 11.03], [3.05, 3.3, 5.62], [5.26, 0.56, 9.41], [6.03, 0.37, 13.24], [12.27, 5.86, 4.01], [1.95, 5.7, 8.14], [13.12, 5.79, 10.12], [7.4, 3.66, 9.39]], "Se": [[4.89, 10.16, 12.93], [4.1, 0.82, 0.47], [5.53, 8.69, 6.14], [13.82, 6.42, 2.06], [6.86, 2.52, 13.92], [14.98, 5.89, 13.32], [2.01, 7.65, 2.7], [5.34, 6.63, 14.68], [12.68, 0.07, 2.49], [3.34, 3.06, 3.22], [1.92, 3.35, 8.58], [13.17, 3.55, 9.17], [4.27, 6.32, 8.82], [4.28, 12.32, 6.5], [13.19, 4.02, 5.1], [8.46, 5.12, 15.19], [4.24, 1.04, 11.59], [7.83, 15.27, 11.69], [3.11, 0.03, 8.45], [10.16, 5.42, 2.95], [2.14, 5.57, 5.75], [13.09, 0.57, 12.0], [1.05, 1.94, 5.53], [5.49, 2.75, 8.3], [7.87, 8.23, 1.53]], "Te": [[5.75, 7.26, 2.52], [14.83, 11.64, 9.47], [8.81, 1.97, 1.52], [6.36, 15.0, 5.91], [2.63, 13.09, 3.24], [0.12, 1.03, 15.14], [9.85, 1.15, 3.98], [9.22, 8.79, 4.97], [6.57, 4.8, 3.5], [0.53, 2.98, 10.9], [5.77, 15.21, 2.18], [6.89, 11.38, 4.15], [14.57, 8.94, 5.43], [11.14, 2.76, 0.26], [4.33, 10.78, 3.32], [12.3, 14.13, 9.2], [2.34, 8.17, 0.25], [9.58, 5.45, 11.3], [8.04, 5.47, 7.59], [0.66, 14.56, 12.14], [11.95, 12.09, 7.35], [14.71, 13.89, 4.21], [2.42, 10.8, 12.6], [13.04, 0.41, 5.48], [14.74, 2.48, 2.13], [7.8, 2.04, 5.65], [7.35, 11.53, 0.66], [8.73, 11.49, 13.18], [7.01, 12.85, 11.45], [10.42, 9.04, 14.78], [4.73, 7.0, 12.17], [7.91, 13.68, 7.73], [11.45, 3.42, 7.22], [11.25, 13.48, 1.69], [11.23, 14.62, 13.15], [14.67, 12.15, 12.29], [5.12, 9.97, 9.78], [3.27, 13.48, 12.18], [0.55, 12.97, 6.68], [4.46, 4.26, 11.68], [3.06, 3.65, 13.91], [9.95, 13.26, 5.84], [9.49, 1.92, 9.07], [12.06, 9.19, 1.78], [0.74, 5.31, 2.37], [12.74, 12.81, 14.75], [1.62, 12.86, 0.75], [7.81, 14.35, 0.61], [5.73, 5.36, 6.08], [10.61, 10.84, 3.51], [9.47, 9.91, 9.0], [3.75, 12.95, 9.07], [11.23, 7.32, 6.06], [10.73, 11.34, 11.07], [12.14, 5.7, 12.66], [14.3, 0.31, 8.0], [7.46, 8.55, 10.28], [13.84, 8.08, 8.08], [4.76, 10.61, 0.27], [1.43, 10.42, 5.89], [11.74, 8.76, 12.39], [14.8, 11.1, 1.32], [15.13, 8.94, 14.86], [9.93, 2.75, 11.69], [14.04, 2.65, 13.38], [0.57, 9.09, 9.6]]}}, "density": {"method": "The volume that VASP's r²SCAN+rVV10 gave after the learned potential's quench.", "known_error": "It was about 4% under the measured density in 32 chalcogenide glasses and films.", "g_per_cm3": 5.27}, "thermal_conductivity": {"method": "Calculated by the harmonic theory of Allen and Feldman, in r²SCAN+rVV10 without spin, by our plane-wave PAW DFT code. That relaxed the cell's atoms again at its volume, to 0.003 eV/Å, and found its force constants by perturbation theory, at 300 eV and Γ. They were interpolated to 4×4×4 wavevectors. The long-ranged forces of the Born charges are left out in this cell, and the levels there are smeared by 0.05 eV. A mode's diffusivity sums its couplings to the others by the heat flux, and we gave that sum's delta function a Gaussian's standard deviation of 0.26 meV, which is four spacings of the lower half of the modes. The modes have Bose–Einstein statistics, and the structure is frozen at every temperature. Anharmonicity, the long free paths of sound waves, any electrons' heat and a film's interfaces are left out.", "known_error": "It usually reads low, and it failed its check on changes. For about 35 chalcogenide glasses and films at room temperature, it gave a median of about 0.75 of the measured value, and 0.6 to 1.15 for eight in ten. Most bulk selenides read about 0.7, as did Ge₂Sb₂Te₅, the best-measured film, while one laboratory's films and two Te-rich glasses mostly read high. It followed the changes among bulk Ge–Ga–Se glasses, but among like tellurides it did worse than assuming none. Other temperatures are unchecked, and many such glasses soften or crystallise below 600 K.", "at_300_k_w_per_m_k": 0.131, "along_x_y_and_z_at_300_k_w_per_m_k": [0.119, 0.134, 0.14], "by_temperature_w_per_m_k": {"100 K": 0.124, "150 K": 0.128, "200 K": 0.13, "250 K": 0.131, "300 K": 0.131, "400 K": 0.131, "500 K": 0.132, "600 K": 0.132}, "notes_on_the_results": {"cautions": ["Its response to a field was very uneven, or off by over 10% by the program's estimate, so it was run again without the field."]}}, "run_times": ["r²SCAN+rVV10 relaxation, perturbation theory with a field and Allen–Feldman sums in our DFT code (105 atoms): 3,242 s on 16 vCPUs (AMD EPYC).", "r²SCAN+rVV10 relaxation, perturbation theory and Allen–Feldman sums in our DFT code (105 atoms): 3,308 s on 16 vCPUs (AMD EPYC)."]}